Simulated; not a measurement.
{"formula": "Sr2CuTiS5", "space_group": "Cmc2_1", "property": "Bader charges", "method": {"name": "r²SCAN, with Bader's analysis of the density", "program": "our DFT code", "known_error": "In our tests on over 100 crystals, our DFT code's and VASP's mean charges of an element differed by 0.01 e in the median, and by about 0.3 e at most, in perchlorates, where our DFT code's match a calculation with all the electrons."}, "notes": ["Sites are numbered by element in the order of the structure's list, and are given only where an element's atoms differ by 0.05 e or more.", "A Bader charge is not an oxidation state: in a salt it's usually smaller, and in an alloy it also counts how the atoms share the space.", "Our own script averages the atoms' charges, and gives any maximum of the density on a bond between two like atoms of a non-metal or metalloid to those atoms.", "Electrons between the atoms, as in an electride, count as an atom's unless the density has a maximum there."], "values": {"mean_charges_e": {"Sr": 1.53, "Cu": 0.6, "Ti": 1.88, "S": -1.11}, "charges_of_unlike_sites_e": {"S1": -0.86, "S2": -1.17, "S3": -1.15, "S4": -1.24, "S5": -1.14}, "mean_basin_volumes_Å3": {"Sr": 18.0, "Cu": 12.7, "Ti": 9.3, "S": 27.0}}, "structure": {"cell": {"a": 3.762, "b": 17.19, "c": 11.949}, "sites": [["Sr", "4a", 0, 0.1165, 0], ["Sr", "4a", 0, 0.126, 0.3723], ["Cu", "4a", 0, 0.435, 0.25], ["Ti", "4a", 0, 0.2037, 0.6729], ["S", "4a", 0, 0.0594, 0.6495], ["S", "4a", 0, 0.2914, 0.0361], ["S", "4a", 0, 0.3031, 0.3129], ["S", "4a", 0, 0.3429, 0.6823], ["S", "4a", 0, 0.4991, 0.4113]], "relaxed_in": "r²SCAN", "starting_structure": "a calculated one from the Alexandria database"}, "ground_state": {"method": "r²SCAN", "program": "our DFT code", "energy_above_hull_meV_per_atom": 67, "magnetic_order": "none"}, "run_times": {"this_property": ["Our DFT code, r²SCAN single point with Bader charges (18 atoms, 240 k-points): 27 s on 16 vCPUs (AMD EPYC)."]}}